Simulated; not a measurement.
{"formula": "Li2Te", "space_group": "Fm-3m", "property": "relaxed structure and ground state", "method": {"name": "B3LYP", "program": "dft", "in_general": "The crystal is relaxed with density functional theory in a plane-wave PAW code, using B3LYP, a hybrid functional that was fitted to molecules, with a fifth of exact exchange, with spin. DFT starts from a learned potential's guess (PET-MAD or PET-OMat) where that lies near the starting structure, and from the starting structure too where the guess goes far. A few collinear magnetic orders are tried wherever a moment survives, and the relaxation keeps the starting symmetry unless such an order lowers it. All this is at 0 K, for perfectly ordered crystals, without zero-point energy, spin–orbit coupling, a Hubbard U or long-range dispersion forces. Here r²SCAN relaxes each crystal first and searches its magnetic orders. B3LYP then relaxes it again on a coarser k-mesh, and its energy is corrected to the usual mesh by the change that r²SCAN shows between the two. In HSE06, where we tested it, that leaves an error of about 2 meV per atom in an insulator, and up to 20 in a metal. Where both functionals give a crystal no moments and a gap of over 0.15 eV, and r²SCAN shows that the coarser mesh displaces its structure, that is corrected in the same way.", "caveats": ["Spin–orbit coupling, which is left out, may narrow this gap. In our tests on 257 tellurides, pooled over methods from PBE and r²SCAN to hybrids and G₀W₀, it took 0.2 eV off the gap in the median, and up to 0.6."]}, "structure": {"cell": {"a": 6.56}, "sites": [["Li", "8c", 0.25, 0.25, 0.25], ["Te", "4a", 0, 0, 0]], "relaxed_in": "B3LYP", "starting_structure": "a measured one from the Crystallography Open Database", "before_relaxation": {"space_group": "Fm-3m", "cell": {"a": 6.504}, "sites": [["Li", "8c", 0.25, 0.25, 0.25], ["Te", "4a", 0, 0, 0]]}}, "values": {"volume_Å3_per_atom": 23.52, "density_g_per_cm3": 3.33, "formation_energy_eV_per_atom": -1.281, "band_gap_eV": 3.85, "least_direct_gap_eV": 4.46, "magnetic_order": "none"}, "measured": ["Measured at an unlisted temperature: a = 6.504 Å (Zintl et al., Zeitschrift für Elektrochemie und angewandte physikalische Chemie 40, 588, 1934; COD 1010875). Cells that old were often given in kX units, and so may be 0.2% too short. The relaxed volume is 2.6% larger."], "notes_on_the_results": {"notes": ["Relaxed Li₂Te: space group Fm-3m, 3 atoms in the primitive cell, 23.52 Å³ per atom, 3.33 g/cm³", "Neighbours: Li has 4 Te at 2.84 Å [LiTe₄ tetrahedron]. Te has 8 Li at 2.84 Å [TeLi₈ cube]. The shortest Li–Li distance is 3.28 Å.", "Formation energy: −1.281 eV per atom, from bcc Li (space group Im-3m) and trigonal Te (space group P3_121).", "Magnetism: no moments.", "r²SCAN had relaxed the crystal to 23.01 Å³ per atom.", "Band gap (B3LYP): 3.85 eV, indirect, from Γ to X. The least direct gap is 4.46 eV, at Γ. Spin–orbit coupling, which is left out, may narrow this gap. In our tests on 257 tellurides, pooled over methods from PBE and r²SCAN to hybrids and G₀W₀, it took 0.2 eV off the gap in the median, and up to 0.6. On this structure r²SCAN's gap is 2.97 eV, and its least direct gap is 3.74 eV."]}, "run_times": {"this_calculation": ["r²SCAN single point, 4 runs (3 atoms): from 2 s (8×8×8 k-mesh) to 4 s (4×4×4 k-mesh) on 4 vCPUs, summing to 13 s.", "r²SCAN relaxation (3 atoms, 5×5×5 k-mesh, 4 steps): 5 s on 4 vCPUs (Intel Xeon Platinum 8488C).", "B3LYP relaxation (3 atoms, 4×4×4 k-mesh, 4 steps): 5 s on 16 vCPUs (AMD EPYC).", "r²SCAN single point with band energies, 3 runs (3 atoms, 5×5×5 k-mesh): from 3 s (bands at 11 k-points) to 5 s (bands at 47 k-points) on 4 vCPUs, summing to 12 s.", "B3LYP single point with band energies (3 atoms, 5×5×5 k-mesh, bands at 1 k-point): 8 s on 16 vCPUs (Intel Xeon).", "Together these used 5.5 vCPU-minutes."]}}